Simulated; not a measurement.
{"formula": "KMgPO4·H2O", "space_group": "Pmn2_1", "property": "Seebeck coefficient against doping and temperature", "of": {"carriers": "holes"}, "method": {"name": "Boltzmann equation at a constant relaxation time, on HSE06's bands with spin–orbit coupling, as our own script fitted them to its levels and r²SCAN's", "program": "The DFT code and BoltzTraP2 26.3.1", "known_error": "In our only tests with gaps over 1 eV in r²SCAN, on three oxides and TiCoSb, whose gaps reach 2.2 eV, it fell short of all 14 measured coefficients, typically by a third. Our checks add no k-points between the lines that a note describes, so a value can occasionally be off by several times what they show, above all where many bands cross near an edge, as in a supercell."}, "notes": ["Each mass is that of one parabolic band with as many holes and the same conductivity or Seebeck coefficient.", "The values without an axis are for grains of all orientations side by side.", "While one sign of carrier conducts, the coefficient depends on how the relaxation time changes with energy, and not on its length. The second set of values has scattering in proportion to the density of states, which in doped crystals missed measurements by more, nearly always falling short, and sometimes had the wrong sign.", "Doping only moves the Fermi level in the static crystal's bands, which is crude at 10²¹ per cm³. Phonon drag and polarons are left out, and whether the crystal can be so doped or so heated isn't calculated.", "The remaining notes are on the crystal's structure and ground state.", "The gap in r²SCAN is typically 20 to 30% too narrow, by our tests."], "caution": "Some of these results are doubtful; see the notes after them.", "values": {"net_doping_per_cm3": [1e+18, 1e+19, 1e+20, 1e+21], "seebeck_coefficient_microvolt_per_K": {"300 K": [860, 662, 463, 265], "600 K": [913, 715, 516, 318], "900 K": [934, 736, 538, 339]}, "seebeck_coefficient_with_scattering_by_density_of_states_microvolt_per_K": {"300 K": [873, 675, 477, 283], "600 K": [961, 763, 565, 367], "900 K": [985, 787, 588, 389]}, "seebeck_coefficient_by_axis_microvolt_per_K": {"a": {"300 K": [878, 680, 481, 284], "600 K": [915, 717, 518, 319], "900 K": [932, 734, 535, 336]}, "b": {"300 K": [820, 622, 423, 220], "600 K": [842, 643, 444, 243], "900 K": [856, 658, 459, 258]}, "c": {"300 K": [866, 668, 470, 274], "600 K": [933, 735, 536, 338], "900 K": [952, 754, 555, 356]}}, "conductivity_over_relaxation_time_1e18_per_ohm_m_s": {"300 K": [0.0016, 0.016, 0.16, 1.6], "600 K": [0.0013, 0.013, 0.13, 1.3], "900 K": [0.0011, 0.011, 0.11, 1.1]}, "conductivity_over_relaxation_time_by_axis_1e18_per_ohm_m_s": {"a": {"300 K": [0.0018, 0.018, 0.18, 1.7], "600 K": [0.0015, 0.015, 0.15, 1.5], "900 K": [0.0013, 0.013, 0.13, 1.3]}, "b": {"300 K": [0.0011, 0.011, 0.11, 1.1], "600 K": [0.00055, 0.0055, 0.055, 0.52], "900 K": [0.00035, 0.0035, 0.035, 0.33]}, "c": {"300 K": [0.002, 0.02, 0.2, 1.9], "600 K": [0.0018, 0.018, 0.18, 1.8], "900 K": [0.0018, 0.018, 0.18, 1.7]}}, "fermi_level_below_the_valence_band_top_eV": {"300 K": [-0.21, -0.15, -0.09, -0.03], "600 K": [-0.46, -0.34, -0.22, -0.1], "900 K": [-0.72, -0.54, -0.36, -0.18]}, "conductivity_mass_in_electron_masses": {"300 K": [17, 17, 17, 18], "600 K": [22, 22, 22, 22], "900 K": [25, 25, 25, 25]}, "seebeck_mass_in_electron_masses": {"300 K": [17, 17, 17, 17], "600 K": [13, 13, 13, 13], "900 K": [10, 10, 10, 9.9]}, "highest_power_factor_over_relaxation_time_1e10_W_per_m_K2_s": {"300 K": 11, "600 K": 13, "900 K": 13}, "doping_at_that_power_factor_per_cm3": {"300 K": 1e+21, "600 K": 1e+21, "900 K": 1e+21}, "seebeck_coefficient_at_that_power_factor_microvolt_per_K": {"300 K": 265, "600 K": 318, "900 K": 339}, "gap_of_these_bands_eV": 6.95}, "structure": {"cell": {"a": 5.575, "b": 8.227, "c": 4.753}, "sites": [["K", "2a", 0, 0.0414, 0], ["Mg", "2a", 0, 0.4831, 0.1261], ["H", "4b", 0.1394, 0.3017, 0.5499], ["P", "2a", 0, 0.7105, 0.5575], ["O", "2a", 0, 0.2887, 0.4278], ["O", "2a", 0, 0.6798, 0.8748], ["O", "2a", 0, 0.8915, 0.4952], ["O", "4b", 0.2204, 0.6239, 0.4174]], "relaxed_in": "r²SCAN", "starting_structure": "a measured one from the Crystallography Open Database"}, "ground_state": {"method": "r²SCAN", "program": "dft", "energy_above_hull_meV_per_atom": 0, "magnetic_order": "none"}, "notes_on_the_results": {"notes": ["The holes are so heavy that they may hop rather than move in bands, which the calculation assumes.", "The bands are r²SCAN's, corrected by a fit to HSE06's own levels at 39 k-points. Near the edges the fit misses a point that is left out of it by about 1 meV, on average.", "The bands have a gap of 6.95 eV, against a gap of 5.85 eV in r²SCAN with spin–orbit coupling.", "Within 0.3 eV of their top, the valence bands have maxima at the zone-boundary point k = (0.5, 0, 0.5) (one valley), at the zone-boundary point k = (0.5, 0, 0.5) (one valley, 0.02 eV lower), at a point near k = (0, 0, 0.42) (2 valleys, in one spin–orbit branch, 0.07 eV lower), at the zone-boundary point k = (0, 0.5, 0.5) (one valley, 0.09 eV lower) and further off at other points. Here k is in the reciprocal axes of the conventional cell. Valleys with a barrier of under 15 meV between them count as one. Where the coupling parts the spins, a valley that is named for a point may lie beside it. Where two bands cross, the interpolation can make the crossing look like a valley.", "The sums count the calculated bands' states within 1.2 eV of the band edges, with BoltzTraP2's limit on the Fermi function's argument (fd._FD_XMAX) set to 60. For the second set, our script finds the mean squared velocity at each energy in bins of 0.005 meV, on up to eight randomly shifted k-meshes.", "BoltzTraP2 interpolated the bands from 386 k-points that symmetry leaves distinct, and misses further points near the edges by about 1 meV. The crystal's lattice planes lie up to 8.2 Å apart, so each k-point near a band edge was put on a line of 12 across the zone, at right angles to those planes. As a check, the sums were repeated with lines of half as many, and with a Fourier series that is smoother from one line to the next, each time with other random shifts. That changes the given tables of Seebeck coefficients and conductivities by 4% or less, with a coefficient's size taken as at least 86 μV/K and at most 500.", "The highest power factor is sought among the dopings of 10¹⁷ to 10²¹ per cm³ that give the coefficient the carriers' own sign, and leave the Fermi level within 0.5 eV of the gap. At 300, 600 and 900 K it is still rising at one of those limits."]}, "run_times": {"this_property": ["r²SCAN+SOC single point with band energies, 5 runs (20 atoms, 48 k-points): from 12 s (bands at 8 k-points) to 38 s (bands at 98 k-points) on 16 vCPUs (AMD EPYC), summing to 1.7 min.", "Gaussian-process model of a hybrid's correction to the bands, 3 runs: 1 to 2 s each on 4 vCPUs (AMD EPYC), summing to 5 s.", "HSE06+SOC single point with band energies, 2 runs (20 atoms, 18 k-points, light settings): 2.3 min (bands at 18 k-points) and 2.7 min (bands at 13 k-points) on 16 vCPUs.", "r²SCAN+SOC single point with band energies, 2 runs (20 atoms, 48 k-points): 53 s (bands at 130 k-points) and 1.8 min (bands at 129 k-points) on 16 vCPUs (Intel Xeon).", "BoltzTraP2, band interpolation and Boltzmann transport, 3 runs (20 atoms, 20 bands): from 20 s to 33 s (both of those: 386 irreducible k-points) on 4 vCPUs (AMD EPYC), summing to 81 s.", "BoltzTraP2, band interpolation and search for valleys (20 atoms, 20 bands, 133 irreducible k-points): 5 s on 4 vCPUs (AMD EPYC).", "Together these used 2.6 vCPU-hours."]}}